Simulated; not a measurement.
{"formula": "CaMgIn4S8", "space_group": "R3m", "property": "Seebeck coefficient against doping and temperature", "of": {"carriers": "holes"}, "method": {"name": "Boltzmann equation at a constant relaxation time, on r²SCAN's bands with spin–orbit coupling", "program": "The DFT code and BoltzTraP2 26.3.1", "known_error": "In our only tests with gaps over 1 eV in r²SCAN, on three oxides and TiCoSb, whose gaps reach 2.2 eV, it fell short of all 14 measured coefficients, typically by a third."}, "notes": ["BoltzTraP2 interpolated the bands from 106 k-points that symmetry leaves distinct, and misses further points near the edges by about 4 meV.", "Each mass is that of one parabolic band with as many holes and the same conductivity or Seebeck coefficient.", "The values without an axis are for grains of all orientations side by side.", "While one sign of carrier conducts, the coefficient depends on how the relaxation time changes with energy, and not on its length. The second set of values has scattering in proportion to the density of states, which in doped crystals missed measurements by more, nearly always falling short, and sometimes had the wrong sign.", "Doping only moves the Fermi level in the static crystal's bands, which is crude at 10²¹ per cm³. Phonon drag and polarons are left out, and whether the crystal can be so doped or so heated isn't calculated."], "caution": "Some of these results are doubtful; see the notes after them.", "structure": {"cell": {"a": 7.781, "c": 18.93}, "sites": [["Ca", "3a", 0, 0, 0], ["Mg", "3a", 0, 0, 0.3747], ["In", "3a", 0, 0, 0.7592], ["In", "9b", 0.1617, 0.8383, 0.2141], ["S", "3a", 0, 0, 0.1391], ["S", "3a", 0, 0, 0.623], ["S", "9b", 0.1537, 0.8463, 0.4651], ["S", "9b", 0.1844, 0.8156, 0.9586]], "relaxed_in": "r²SCAN", "starting_structure": "a calculated one from the Alexandria database"}, "values": {"net_doping_per_cm3": [1e+18, 1e+19, 1e+20, 1e+21], "seebeck_coefficient_microvolt_per_K": {"300 K": [614, 420, 255, 149], "600 K": [789, 591, 396, 215], "900 K": [516, 647, 453, 260]}, "seebeck_coefficient_with_scattering_by_density_of_states_microvolt_per_K": {"300 K": [469, 274, 98, 2], "600 K": [632, 439, 245, 89], "900 K": [-693, 210, 332, 161]}, "seebeck_coefficient_by_axis_microvolt_per_K": {"a": {"300 K": [602, 408, 244, 141], "600 K": [782, 584, 389, 211], "900 K": [506, 644, 450, 259]}, "c": {"300 K": [642, 448, 280, 162], "600 K": [802, 604, 408, 222], "900 K": [533, 652, 458, 263]}}, "conductivity_over_relaxation_time_1e18_per_ohm_m_s": {"300 K": [0.013, 0.13, 1.1, 7.8], "600 K": [0.007, 0.07, 0.69, 6.1], "900 K": [0.0068, 0.054, 0.53, 5.0]}, "conductivity_over_relaxation_time_by_axis_1e18_per_ohm_m_s": {"a": {"300 K": [0.014, 0.13, 1.1, 7.4], "600 K": [0.0067, 0.067, 0.66, 5.7], "900 K": [0.0064, 0.05, 0.5, 4.7]}, "c": {"300 K": [0.012, 0.12, 1.1, 8.6], "600 K": [0.0077, 0.077, 0.76, 6.9], "900 K": [0.0076, 0.061, 0.61, 5.8]}}, "undoped_seebeck_coefficient_microvolt_per_K": {"600 K": -828, "900 K": -546}, "undoped_seebeck_coefficient_with_scattering_by_density_of_states_microvolt_per_K": {"600 K": -864, "900 K": -541}, "undoped_seebeck_coefficient_by_axis_microvolt_per_K": {"a": {"600 K": -829, "900 K": -548}, "c": {"600 K": -828, "900 K": -544}}, "undoped_conductivity_over_relaxation_time_1e18_per_ohm_m_s": {"600 K": 0.00021, "900 K": 0.015}, "undoped_conductivity_over_relaxation_time_by_axis_1e18_per_ohm_m_s": {"a": {"600 K": 0.0002, "900 K": 0.014}, "c": {"600 K": 0.00022, "900 K": 0.016}}, "undoped_carriers_of_each_sign_per_cm3": {"600 K": 1200000000000000.0, "900 K": 9.4e+16}, "fermi_level_below_the_valence_band_top_eV": {"300 K": [-0.11, -0.05, 0.02, 0.1], "600 K": [-0.32, -0.2, -0.08, 0.05], "900 K": [-0.56, -0.38, -0.2, -0.01]}, "conductivity_mass_in_electron_masses": {"300 K": [2.1, 2.2, 2.5, 3.6], "600 K": [4.0, 4.0, 4.1, 4.6], "900 K": [5.2, 5.2, 5.3, 5.6]}, "seebeck_mass_in_electron_masses": {"300 K": [2.5, 2.6, 3.3, 6.0], "600 K": [4.9, 4.9, 5.0, 5.5], "900 K": [5.2, 5.2, 5.3, 5.3]}, "highest_power_factor_over_relaxation_time_1e10_W_per_m_K2_s": {"300 K": 17, "600 K": 28, "900 K": 34}, "doping_at_that_power_factor_per_cm3": {"300 K": 1e+21, "600 K": 1e+21, "900 K": 1e+21}, "seebeck_coefficient_at_that_power_factor_microvolt_per_K": {"300 K": 149, "600 K": 215, "900 K": 260}, "gap_of_these_bands_eV": 1.09}, "ground_state": {"method": "r²SCAN", "program": "dft", "energy_above_hull_meV_per_atom": 55, "magnetic_order": "none"}, "notes_on_the_results": {"notes": ["The undoped crystal's own electrons and holes change the coefficient by 10 μV/K or more up to 10¹⁸ per cm³ at 900 K, and the second set's often at heavier doping and lower temperature too. Those values hang on the gap, and on giving electrons and holes the same relaxation time. r²SCAN usually makes a gap too narrow. HSE06 gives these bands a gap of 1.52 eV.", "The bands have a gap of 1.09 eV, against a gap of 1.09 eV without spin–orbit coupling.", "Within 0.3 eV of their top, the valence bands have maxima at Γ (one valley), at Γ (one valley, 0.11 eV lower), at Γ (one valley, 0.13 eV lower), at the zone-boundary point k = (0, 0, 1.5) (one valley, 0.18 eV lower) and further off at other points. Here k is in the reciprocal axes of the conventional cell. Valleys with a barrier of under 15 meV between them count as one.", "The undoped values hang on the gap, and the coefficient above all on the assumption that electrons and holes have the same relaxation time. At 600 and 900 K they hold only for a perfect crystal, since a real one's defects can outnumber so few carriers. At 600 K the coefficient can be tens of μV/K off, since the sums count no state over 18 kT from the Fermi level. At 300 K the gap is too wide for the sums to give them.", "The highest power factor is sought among the dopings of 10¹⁷ to 10²¹ per cm³ that give the coefficient the carriers' own sign, and leave the Fermi level within 0.5 eV of the gap. At 300, 600 and 900 K it is still rising at one of those limits.", "The remaining notes are on the crystal's structure and ground state.", "At its size, the gap in r²SCAN is typically 20 to 40% too narrow, by our tests, and can be under half the real one."]}, "run_times": {"this_property": ["r²SCAN+SOC single point with band energies, 4 runs (14 atoms, 3×3×3 k-mesh): from 10 s (bands at 12 k-points) to 61 s (bands at 77 k-points) on 16 vCPUs (Intel Xeon), summing to 1.8 min.", "BoltzTraP2, band interpolation and Boltzmann transport (14 atoms, 28 bands, 106 irreducible k-points): 11 s on 4 vCPUs (Intel Xeon).", "BoltzTraP2, band interpolation and search for valleys (14 atoms, 28 bands, 106 irreducible k-points): 8 s on 4 vCPUs (Intel Xeon).", "Together these used 31 vCPU-minutes."]}}